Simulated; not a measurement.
{"formula": "PdAu5Zn6", "space_group": "Immm", "property": "plasma frequency and Fermi velocity", "method": {"name": "r²SCAN", "program": "The DFT code and BoltzTraP2 26.3.1", "known_error": "In our tests on 28 metals, its plasma frequencies missed the measured ones by 13% in the median and were mostly too high, most of all in the magnets Fe and FeSn, at 1.7 and 2.6 times the measured."}, "notes": ["The sums over the Fermi surface are at 300 K, without spin–orbit coupling. The plasma frequency is Drude's, unscreened. All electrons are taken to have one mean free path λ, which isn't calculated. Correlations that make electrons heavier are left out."], "caution": "Some of these results are doubtful; see the notes after them.", "values": {"plasma_frequency_eV": 8.36, "rms_fermi_velocity_1e5_m_per_s": 12.8, "resistivity_times_mean_free_path_1e-16_ohm_m2": 9.26, "lowest_plasma_frequency_eV": 7.92, "highest_plasma_frequency_eV": 8.63, "resistivity_times_mean_free_path_along_best_axis_1e-16_ohm_m2": 8.74, "resistivity_times_mean_free_path_along_worst_axis_1e-16_ohm_m2": 10.2}, "structure": {"cell": {"a": 4.429, "b": 6.229, "c": 13.331}, "sites": [["Pd", "2a", 0, 0, 0], ["Au", "2d", 0.5, 0, 0.5], ["Au", "4i", 0, 0, 0.3315], ["Au", "4j", 0.5, 0, 0.1663], ["Zn", "4h", 0, 0.2569, 0.5], ["Zn", "8l", 0, 0.2466, 0.1629]], "relaxed_in": "r²SCAN", "starting_structure": "a calculated one from the Alexandria database"}, "ground_state": {"method": "r²SCAN", "program": "dft", "energy_above_hull_meV_per_atom": 8, "magnetic_order": "none"}, "notes_on_the_results": {"notes": ["The plasma frequency is 8.63 eV along b, 8.52 along a and 7.92 along c, with a root mean square of 8.36. On their own k-mesh, these sums have 0.25 states per eV and atom at the Fermi level.", "The resistivity times λ is 8.74 × 10⁻¹⁶ Ω m² along b, 8.93 along a and 10.2 along c, with a harmonic mean of 9.26.", "A check of the slopes at some points suggests that the interpolation makes the plasma frequency about 3% too low."]}, "run_times": {"this_property": ["r²SCAN single point with band energies, 24 runs (12 atoms, 243 k-points): from 9 s (bands at 77 k-points) to 36 s (bands at 979 k-points) on 16 vCPUs (AMD EPYC), summing to 11 min.", "BoltzTraP2, band interpolation and Boltzmann transport, 4 runs (12 atoms, 7 bands): from 13 s (454 irreducible k-points) to 21 s (1,268 irreducible k-points) on 4 vCPUs (Intel Xeon), summing to 64 s.", "BoltzTraP2, band interpolation and Boltzmann transport, 2 runs (12 atoms, 7 bands): 77 s (3,306 irreducible k-points) and 4.4 min (9,786 irreducible k-points) on 32 vCPUs.", "Together these used 6.1 vCPU-hours."]}}